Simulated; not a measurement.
{"formula": "KTeO2Br", "space_group": "P2_1/m", "property": "refractive index and optical absorption", "method": {"name": "r²SCAN by independent particles, moved to HSE06's gap, without excitons, local fields, phonons or spin–orbit coupling", "program": "dft", "known_error": "In our tests on 54 crystals with direct gaps over 1.2 eV, it missed the refractive index measured below the gap by 3% on average, while Abbe numbers were about a quarter too high, and absorption near the edge was often only half the measured."}, "notes": ["If p, d or f levels of Te form a band edge, spin–orbit coupling mixes them, which can brighten a weak or forbidden transition, though not one that parity forbids, and can shrink the spread between polarisations.", "The onsets share the error of HSE06's gap. In our tests on 150 semiconductors to which it gave 1 to 4 eV, HSE06 missed the measured gap by 0.3 eV on average, and was up to about 1 eV too narrow in ionic ones.", "Coordinates of k are in the reciprocal axes of the conventional cell.", "The remaining notes are on the crystal's structure and ground state.", "The gap in r²SCAN is typically 20 to 30% too narrow, by our tests.", "With spin–orbit coupling a gap in r²SCAN is usually too narrow, so it needn't be nearer the real one than the gap without."], "caution": "Some of these results are doubtful; see the notes after them.", "structure": {"cell": {"a": 7.172, "b": 4.147, "c": 7.912, "beta": 99.08}, "sites": [["K", "2e", 0.207, 0.25, 0.4183], ["Te", "2e", 0.1532, 0.25, 0.9184], ["Br", "2e", 0.5221, 0.25, 0.7591], ["O", "2e", 0.0279, 0.25, 0.701], ["O", "2e", 0.933, 0.25, 0.0537]], "relaxed_in": "r²SCAN", "starting_structure": "a calculated one from the Alexandria database"}, "values": {"refractive_index_at_long_wavelengths": 1.93, "electronic_permittivity": 3.73, "refractive_index_at_589_nm": 2.0, "refractive_index_at_589_nm_by_polarisation": {"at 42° from c": 1.89, "along b": 2.0, "at 33° from a": 2.12}, "birefringence_at_long_wavelengths": 0.195, "birefringence_at_589_nm": 0.235, "abbe_number": 17, "onset_of_direct_absorption_at_1_per_μm_eV": 3.83, "onset_above_band_gap_eV": 0.28, "onset_of_direct_absorption_at_10_per_μm_eV": 3.91, "direct_absorption_at_589_nm_per_μm": 0, "efficiency_of_an_ideal_solar_cell_0.5_μm_thick_by_direct_absorption_percent": 0.2}, "ground_state": {"method": "r²SCAN", "program": "dft", "energy_above_hull_meV_per_atom": 82, "magnetic_order": "none"}, "notes_on_the_results": {"notes": ["Every transition is moved up by 0.64 eV, which makes the least direct gap 3.83 eV, as in HSE06. The band gap in HSE06 is 3.55 eV, and without phonons nothing is absorbed between the two.", "The transition across r²SCAN's least direct gap, at a point near k = (0.05, 0.35, −0.04), is weak: its Kane energy 2|p|²/m is 0.51 eV, as a mean over polarisations. The first transition at that point whose mean Kane energy is 1 eV or more lies 1.17 eV higher. But absorption is strong just above that gap, so the transition across the least direct gap doesn't describe the edge.", "Some polarisation reaches 1 per μm at 3.83 eV, and at 3.94 eV all of them do, a spread of 0.11 eV. The first polarisation lies at 9° from a and the last at 22° from c, 87° apart.", "Up to 11 eV, the mean ε₂, smoothed by 0.1 eV, has peaks of 1.9 at 4.1 eV, 5.3 at 6.1 eV, 2.7 at 8.3 eV and 4.2 at 10.2 eV.", "Spin–orbit coupling, which is left out, narrows the least direct gap by 0.12 eV, and may move the onsets by as much."]}, "run_times": {"this_property": ["HSE06 single point with band energies (10 atoms, 50 k-points, bands at 10 k-points): 44 s on 16 vCPUs (Intel Xeon).", "r²SCAN single point with independent-particle optics (10 atoms, 72 k-points, 36-point k-mesh for the optics, 88 bands, k·p interpolation between the k-points): 55 s on 4 vCPUs (Intel Xeon).", "r²SCAN single point with independent-particle optics (10 atoms, 72 k-points, 1 k-point for the optics, 20 empty bands): 23 s on 4 vCPUs (Intel Xeon).", "Together these used 17 vCPU-minutes."]}}